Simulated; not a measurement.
{"property": "binding energies and charge levels of a defect pair", "host": "4H-SiC", "formula": "SiC", "space_group": "P6_3mc", "defect": "Mg on a site of Si next to an interstitial O", "symbol": "Mg_Si–O_i", "method": "The defects' values and the gaps are calculated by DFT, and not measured. The main ones are the hybrid HSE06's, with r²SCAN's beside them where those were obtained. The program is the DFT code, a plane-wave PAW code, at 420 eV, with one mean-value k-point in each supercell. In every functional the cell is held at r²SCAN's lattice, and the host's sites and the distances between them are r²SCAN's. At each charge r²SCAN relaxed many starts in the small cell (sites, bonds made or broken, spins and random moves), and the best of those in the main cell. HSE06 then relaxed the best few at the charges that might be stable, with further starts where a carrier might settle on one atom. In the main cell the lowest states' energies add r²SCAN's change from that k-point to a 2×2×2 mesh. Charged cells have Kumagai and Oba's correction (Phys. Rev. B 89, 195205), by our own code, with the static permittivity. Band edges are the perfect crystal's in the same functional, a hybrid's from a coarse mesh plus r²SCAN's change to a fine one, and they aren't shifted to the measured gap. As a check of the size, r²SCAN's lowest structures were relaxed again in the large cell. There is no spin–orbit coupling, dispersion term or vibrational energy. Each run's spin is collinear and fixed. Open shells with no net spin were tried only on dangling bonds in a covalent crystal, or where some moments had turned over by themselves. Holes on separate anions were mostly tried only with parallel spins, so their net spin is undecided.", "known_error": "Against 60 measured levels of pairs, most of them in Si and none a deep one in an oxide, this method's HSE06 missed by 0.09 eV on average and by at most 0.42, so close levels or spins may be in the wrong order, and 14 of the 60 came out metastable or at or beyond a band's edge. Against 18 measured binding energies HSE06 missed by 0.21 eV on average and by at most 0.74, nearly always binding too strongly. Other functionals' values weren't checked against measurements. Levels in wide-gap oxides and nitrides are probably less sure, since they move with the share of exact exchange. The large cell moved about 95% of r²SCAN's levels and bindings by 0.09 eV or less, though it tends to move a layered host's further. Searching 61 defects again, with three times the random moves, found a lower state in HSE06 for 5 of them, by 0.2 to 0.5 eV, and at 7 of 183 stable charges.", "definitions": "The two parts are nearest neighbours of their kinds of site, and an interstitial lies beside its partner or on an atom beside it. A binding energy is the separate parts' energy less the pair's, so it's positive where they attract. At a fixed charge the parts share it in the cheapest way that their counted states allow, which may leave a hole (h⁺) or an electron (e⁻) to the crystal. At a given Fermi level each has its own stable charge, and electrons come and go at that level. A neutral defect is the lowest of its neutral state and its charged ones with their carriers given to the crystal, at the band's edge or self-trapped. Each charge has the lowest sites, shape and spin that were found for it, so a level may join states on unlike sites. Levels are thermodynamic. Stable charges, structures and unlabelled values are HSE06's. A level at or just beyond an edge is of a localised state, and may lie inside the real gap, above all where HSE06's is too narrow. Another functional's values are for the same charges, from its own valence band, and may lie outside its own gap. They're left out where no such state was obtained in it, or its lowest isn't counted. A state isn't counted if a carrier has over 30% of its weight spread on the far half of the atoms, so shallow, hydrogen-like levels are missing, and such a donor or acceptor shows as charged across the gap. Nor is one in which the host breaks down at an extreme charge, by joining its anions with more holes than the parts bring or by further atoms leaving their sites, though most that have a milder charge's shape do count, as do most pairs with v_O at +2. Such states weren't searched in full. A state's energy is its cell's less the perfect cell's, with its electrons exchanged at the valence band's top and no reservoir for its atoms. Its nearest atoms are in Å from its middle. An atom's moment is the spin in its share of the cell, which can be a neighbour's dangling bond's. A small v is a vacancy.", "notes_with_values_in_HSE06_unless_they_name_another_method": [], "band_gap_eV": {"HSE06": 3.14, "r2SCAN": 2.6}, "binding_energies": {"at_fixed_charge": [{"reaction": "Mg_Si(0) + O_i(+1) → Mg_Si–O_i(+1)", "binding_eV": {"HSE06": 1.73, "r2SCAN": 1.71, "r2SCAN_in_the_large_cell": 1.74}}, {"reaction": "Mg_Si(0) + O_i(0) → Mg_Si–O_i(0)", "binding_eV": {"HSE06": 1.81, "r2SCAN": 1.69, "r2SCAN_in_the_large_cell": 1.71}}, {"reaction": "Mg_Si(-1) + O_i(0) → Mg_Si–O_i(-1)", "binding_eV": {"HSE06": 1.54, "r2SCAN": 1.47, "r2SCAN_in_the_large_cell": 1.52}}, {"reaction": "Mg_Si(-2) + O_i(0) → Mg_Si–O_i(-2)", "binding_eV": {"HSE06": 0.3, "r2SCAN": 0.34, "r2SCAN_in_the_large_cell": 0.34}}], "by_fermi_level_in_HSE06": [{"fermi_level": "the valence band's top", "reaction": "Mg_Si(+1) + O_i(+1) + e⁻ → Mg_Si–O_i(+1)", "binding_eV": {"HSE06": 1.41}}, {"fermi_level": "mid-gap", "reaction": "Mg_Si(-2) + O_i(0) → Mg_Si–O_i(-1) + e⁻", "binding_eV": {"HSE06": 1.12}}, {"fermi_level": "the conduction band's bottom", "reaction": "Mg_Si(-2) + O_i(-2) → Mg_Si–O_i(-2) + 2 e⁻", "binding_eV": {"HSE06": -1.0}}], "between_neutral_defects_in_HSE06": {"binding_eV": {"HSE06": 1.81}, "with_their_carriers_in_the_crystal": []}}, "stable_charges_in_HSE06": [1, 0, -1, -2], "charge_transition_levels": [{"transition": "(+1/0)", "above_valence_band_eV": {"HSE06": 0.29, "r2SCAN": 0.08, "r2SCAN_in_the_large_cell": 0.13}, "below_conduction_band_in_HSE06_eV": 2.85}, {"transition": "(0/-1)", "above_valence_band_eV": {"HSE06": 0.97, "r2SCAN": 0.65, "r2SCAN_in_the_large_cell": 0.62}, "below_conduction_band_in_HSE06_eV": 2.17}, {"transition": "(-1/-2)", "above_valence_band_eV": {"HSE06": 2.39, "r2SCAN": 2.01, "r2SCAN_in_the_large_cell": 2.02}, "below_conduction_band_in_HSE06_eV": 0.75}], "parts_alone": {"Mg_Si": {"stable_charges_in_HSE06": [1, 0, -1, -2], "charge_transition_levels": [{"transition": "(+1/0)", "above_valence_band_eV": {"HSE06": 0.32, "r2SCAN": 0.02, "r2SCAN_in_the_large_cell": 0.07}, "below_conduction_band_in_HSE06_eV": 2.82}, {"transition": "(0/-1)", "above_valence_band_eV": {"HSE06": 0.69, "r2SCAN": 0.43, "r2SCAN_in_the_large_cell": 0.44}, "below_conduction_band_in_HSE06_eV": 2.45}, {"transition": "(-1/-2)", "above_valence_band_eV": {"HSE06": 1.15, "r2SCAN": 0.88, "r2SCAN_in_the_large_cell": 0.84}, "below_conduction_band_in_HSE06_eV": 1.99}]}, "O_i": {"stable_charges_in_HSE06": [1, 0, -2], "charge_transition_levels": [{"transition": "(+1/0)", "above_valence_band_eV": {"HSE06": 0.37, "r2SCAN": 0.06, "r2SCAN_in_the_large_cell": 0.1}, "below_conduction_band_in_HSE06_eV": 2.77}, {"transition": "(0/-2)", "above_valence_band_eV": {"HSE06": 2.49, "r2SCAN": 2.01, "r2SCAN_in_the_large_cell": 2.01}, "below_conduction_band_in_HSE06_eV": 0.65}], "levels_of_metastable_charges_between": [{"transition": "(-1/-2)", "above_valence_band_eV": {"HSE06": 1.64, "r2SCAN": 1.19}, "below_conduction_band_in_HSE06_eV": 1.5}]}}, "states": [{"method": "HSE06, with r²SCAN's change to the finer mesh in its energy", "charge": 3, "stable_for_fermi_levels_eV": null, "net_spin_μB": 1, "structure": "One C lies between the sites, with 1 O at 1.32 Å, 1 C at 1.48 Å, 1 Si at 1.85 Å and 1 Mg at 2.22 Å. One Mg lies 0.72 Å from a 4-fold site of Si, with 4 C at 1.95 to 2.22 Å, 1 O at 2.00 Å and 1 Si at 2.62 Å. One O lies 0.68 Å from a 4-fold site of C, with 1 C at 1.32 Å, 1 Si at 1.90 Å and 1 Mg at 2.00 Å. Its largest moments, in μB, are 0.58 on C.", "energy_eV": {"HSE06": -1847.147}, "of_which_Kumagai_Oba_correction_eV": 1.545}, {"method": "HSE06, with r²SCAN's change to the finer mesh in its energy", "charge": 2, "stable_for_fermi_levels_eV": null, "net_spin_μB": 0, "structure": "One Mg lies 0.44 Å from a 4-fold site of Si, with 1 O at 2.01 Å and 5 C at 2.04 to 2.64 Å. One O lies 0.81 Å from a 4-fold site of C, with 1 C at 1.31 Å, 1 Si at 1.75 Å and 1 Mg at 2.01 Å. Those two atoms are 2.01 Å apart. Of the host's other atoms, these have drawn apart: C–Si from 1.89 to 2.60 Å. Its largest moments, in μB, are 0.53 on C and -0.51 on C. With opposed moments it may be a broken-symmetry stand-in, in which case the true spin state and the gaps to other spins may differ.", "energy_eV": {"HSE06": -1848.106}, "of_which_Kumagai_Oba_correction_eV": 0.738}, {"method": "HSE06", "charge": 1, "stable_for_fermi_levels_eV": [0.0, 0.29], "net_spin_μB": 1, "structure": "One O lies 0.76 Å from a 4-fold site of C, with 1 C at 1.30 Å, 1 Si at 1.70 Å and 1 Mg at 1.99 Å. One Mg lies on a 4-fold site of Si, with 1 O at 1.99 Å and 4 C at 2.02 to 2.46 Å. Those two atoms are 1.99 Å apart. Of the host's other atoms, these have drawn apart: Si–C from 1.89 to 2.65 Å. Its largest moments, in μB, are 0.54 on C.", "energy_eV": {"HSE06": -1848.298}, "of_which_Kumagai_Oba_correction_eV": 0.217, "nearest_atoms": ["O -0.02 -0.78 -0.61", "Mg 0.02 0.78 0.61", "C 0.00 -1.67 0.34", "Si 0.01 -1.18 -2.27", "C 1.74 1.53 -0.13", "C 0.00 0.44 2.64", "C -1.78 1.55 -0.15", "C 0.02 0.61 -2.67", "Si -1.69 -2.29 0.76"], "next_state_found": {"method": "HSE06, with r²SCAN's change to the finer mesh in its energy", "higher_by_eV": {"HSE06": 0.03}, "net_spin_μB": 1, "structure": "One Mg lies 0.37 Å from a 4-fold site of Si, with 1 O at 2.00 Å and 4 C at 2.05 to 2.49 Å. One O lies 0.81 Å from a 4-fold site of C, with 1 C at 1.31 Å, 1 Si at 1.71 Å and 1 Mg at 2.00 Å. Those two atoms are 2.00 Å apart. Of the host's other atoms, these have drawn apart: C–Si from 1.89 to 2.62 Å. Its largest moments, in μB, are 0.35 on C, 0.32 on C, -0.20 on C and 0.12 on C."}}, {"method": "HSE06, with r²SCAN's change to the finer mesh in its energy", "charge": 0, "stable_for_fermi_levels_eV": [0.29, 0.97], "net_spin_μB": 0, "structure": "One O lies 0.76 Å from a 4-fold site of C, with 1 C at 1.29 Å, 1 Si at 1.68 Å and 1 Mg at 2.01 Å. One Mg lies on a 4-fold site of Si, with 1 O at 2.01 Å and 4 C at 2.02 to 2.45 Å. Those two atoms are 2.01 Å apart. Of the host's other atoms, these have drawn apart: Si–C from 1.89 to 2.67 Å.", "energy_eV": {"HSE06": -1848.009}, "of_which_Kumagai_Oba_correction_eV": 0, "nearest_atoms": ["O 0.00 -0.79 -0.62", "Mg 0.00 0.79 0.62", "C 0.00 -1.64 0.36", "Si -0.01 -1.15 -2.26", "C -1.74 1.53 -0.12", "C 1.73 1.54 -0.11", "C 0.00 0.45 2.66", "C -0.01 0.63 -2.66", "Si 1.69 -2.24 0.78", "Si -1.70 -2.26 0.76"], "next_state_found": {"method": "HSE06, with r²SCAN's change to the finer mesh in its energy", "higher_by_eV": {"HSE06": 0.15}, "net_spin_μB": 0, "structure": "One Mg lies on a 4-fold site of Si, with 1 O at 1.99 Å and 4 C at 2.03 to 2.44 Å. One O lies 0.77 Å from a 4-fold site of C, with 1 C at 1.30 Å, 1 Si at 1.69 Å and 1 Mg at 1.99 Å. Those two atoms are 1.99 Å apart. Of the host's other atoms, these have drawn apart: C–Si from 1.88 to 2.64 Å."}}, {"method": "HSE06, with r²SCAN's change to the finer mesh in its energy", "charge": -1, "stable_for_fermi_levels_eV": [0.97, 2.39], "net_spin_μB": 1, "structure": "One O lies 0.85 Å from a 4-fold site of C, with 1 C at 1.35 Å, 1 Si at 1.63 Å and 1 Mg at 1.95 Å. One Mg lies on a 4-fold site of Si, with 1 O at 1.95 Å and 4 C at 2.05 to 2.33 Å. Those two atoms are 1.95 Å apart. Of the host's other atoms, these have drawn apart: Si–C from 1.89 to 2.63 Å. Its largest moments, in μB, are 0.64 on C and 0.10 on O.", "energy_eV": {"HSE06": -1847.044}, "of_which_Kumagai_Oba_correction_eV": 0.118, "nearest_atoms": ["O 0.00 -0.71 -0.66", "Mg 0.00 0.71 0.66", "C -0.01 -1.60 0.35", "Si 0.00 -1.14 -2.23", "C -1.72 1.54 -0.09", "C 1.72 1.55 -0.09", "C 0.00 0.51 2.72", "C 0.00 0.65 -2.67"], "next_state_found": {"method": "HSE06, with r²SCAN's change to the finer mesh in its energy", "higher_by_eV": {"HSE06": 0.2}, "net_spin_μB": 1, "structure": "One Mg lies on a 4-fold site of Si, with 1 O at 1.96 Å and 4 C at 2.05 to 2.38 Å. One O lies 0.85 Å from a 4-fold site of C, with 1 C at 1.35 Å, 1 Si at 1.64 Å and 1 Mg at 1.96 Å. Those two atoms are 1.96 Å apart. Of the host's other atoms, these have drawn apart: Si–C from 1.89 to 2.61 Å. Its largest moments, in μB, are 0.63 on C."}}, {"method": "HSE06, with r²SCAN's change to the finer mesh in its energy", "charge": -2, "stable_for_fermi_levels_eV": [2.39, 3.14], "net_spin_μB": 0, "structure": "One Mg lies on a 4-fold site of Si, with 1 O at 1.90 Å and 4 C at 2.06 to 2.18 Å. One O lies 0.91 Å from a 4-fold site of C, with 1 C at 1.40 Å, 1 Si at 1.60 Å and 1 Mg at 1.90 Å. Those two atoms are 1.90 Å apart. Of the host's other atoms, these have drawn apart: C–Si from 1.88 to 2.64 Å.", "energy_eV": {"HSE06": -1844.654}, "of_which_Kumagai_Oba_correction_eV": 0.574, "nearest_atoms": ["Mg -0.42 0.85 0.10", "O 0.42 -0.85 -0.10", "C -0.78 -1.11 -0.79", "Si 1.48 -1.99 0.26", "C -2.13 1.78 -0.59", "C 1.35 1.75 -0.59", "C -0.37 0.75 2.20", "C 2.87 -1.03 -0.49", "Si -0.47 -1.01 -2.52", "C 1.25 -1.95 2.10"], "next_state_found": {"method": "HSE06, with r²SCAN's change to the finer mesh in its energy", "higher_by_eV": {"HSE06": 0.05}, "net_spin_μB": 0, "structure": "One O lies 0.93 Å from a 4-fold site of C, with 1 C at 1.40 Å, 1 Si at 1.59 Å and 1 Mg at 1.93 Å. One Mg lies on a 4-fold site of Si, with 1 O at 1.93 Å and 4 C at 2.08 to 2.10 Å. Those two atoms are 1.93 Å apart. Of the host's other atoms, these have drawn apart: Si–C from 1.89 to 2.68 Å."}}, {"method": "HSE06, with r²SCAN's change to the finer mesh in its energy", "charge": -3, "stable_for_fermi_levels_eV": null, "net_spin_μB": 1, "structure": "One O lies 0.95 Å from a 4-fold site of C, with 1 C at 1.40 Å, 1 Si at 1.61 Å and 1 Mg at 1.94 Å. One Mg lies on a 4-fold site of Si, with 1 O at 1.94 Å and 4 C at 2.09 Å. Those two atoms are 1.94 Å apart. Of the host's other atoms, these have drawn apart: Si–C from 1.89 to 2.72 Å. Its largest moments, in μB, are 0.14 on Si.", "energy_eV": {"HSE06": -1840.63}, "of_which_Kumagai_Oba_correction_eV": 1.276}, {"method": "HSE06, with r²SCAN's change to the finer mesh in its energy", "charge": -4, "stable_for_fermi_levels_eV": null, "net_spin_μB": 0, "structure": "One Mg lies on a 4-fold site of Si, with 1 O at 1.91 Å and 4 C at 2.10 to 2.20 Å. One O lies between the sites, with 3 Si at 1.74 to 1.76 Å and 1 Mg at 1.91 Å. Those two atoms are 1.91 Å apart.", "energy_eV": {"HSE06": -1838.052}, "of_which_Kumagai_Oba_correction_eV": 2.421}], "search": {"charges_tried": [-6, -5, -4, -3, -2, -1, 0, 1, 2, 3, 4], "r2SCAN_relaxations_in_the_small_cell": 674, "r2SCAN_relaxations_in_the_main_cell": 84, "HSE06_relaxations": 35}, "host_crystal": {"lattice": "relaxed in r²SCAN", "primitive_cell_Å": ["3.0775 0.0000 0.0000", "-1.5388 2.6652 0.0000", "0.0000 0.0000 10.0765"], "atoms_Å": ["Si 0.0000 0.0000 10.0762", "Si 0.0000 0.0000 5.0380", "Si 0.0000 1.7768 2.5194", "Si 1.5388 0.8884 7.5577", "C 0.0000 0.0000 1.8885", "C 0.0000 0.0000 6.9268", "C 0.0000 1.7768 4.4143", "C 1.5388 0.8884 9.4526"], "static_permittivity_in_r2SCAN_xx_yy_zz": [9.7, 9.7, 10.4], "supercells": {"small": {"atoms": 96, "nearest_image_Å": 10.7}, "main": {"atoms": 160, "nearest_image_Å": 12.3, "matrix": [[0, 4, 0], [2, -1, -1], [-5, -2, 0]], "k_point": [0.188, 0.145, 0.25]}, "large": {"atoms": 320, "nearest_image_Å": 15.9}}}, "run_times": ["search of many r²SCAN relaxations, four at a time, in the small cell, 16 runs (96 to 97 atoms): 558 to 1,604 s each on 16 vCPUs (AMD EPYC).", "r²SCAN relaxation, in the main cell, 85 runs: 24 to 161 s each on 8 vCPUs (AMD EPYC, Intel Xeon).", "HSE06 band edges, in the primitive cell (8 atoms): 8 s on 32 vCPUs (AMD EPYC).", "r²SCAN band edges, in the primitive cell, 2 runs (8 atoms): 6 to 10 s each on 32 vCPUs (AMD EPYC).", "HSE06 relaxation, in the main cell, 36 runs: 5 to 17 s each on one H100.", "r²SCAN single point, in the main cell on 2×2×2 k-points, 50 runs: 35 to 243 s each on 16 vCPUs (AMD EPYC, Intel Xeon).", "r²SCAN single point, in the main cell, 21 runs: 23 to 60 s each on 8 vCPUs (AMD EPYC, Intel Xeon).", "r²SCAN relaxation, in the large cell: 31 s on 32 vCPUs (AMD EPYC).", "r²SCAN relaxation, in the large cell, 6 runs: 5 to 8 s each on one H100."]}